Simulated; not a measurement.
{"formula": "LuCoC2", "space_group": "Amm2", "property": "relaxed structure and ground state", "method": {"name": "r²SCAN0", "program": "dft", "in_general": "The crystal is relaxed with density functional theory in a plane-wave PAW code, using r²SCAN0, a hybrid of r²SCAN with a quarter of exact exchange, with spin. DFT starts from a learned potential's guess (PET-MAD or PET-OMat) where that lies near the starting structure, and from the starting structure too where the guess goes far. A few collinear magnetic orders are tried wherever a moment survives, and the relaxation keeps the starting symmetry unless such an order lowers it. All this is at 0 K, for perfectly ordered crystals, without zero-point energy, spin–orbit coupling, a Hubbard U or long-range dispersion forces. Here r²SCAN relaxes each crystal first and searches its magnetic orders. r²SCAN0 then relaxes it again on a coarser k-mesh, and its energy is corrected to the usual mesh by the change that r²SCAN shows between the two. In HSE06, where we tested it, that leaves an error of about 2 meV per atom in an insulator, and up to 20 in a metal. Where both functionals give a crystal no moments and a gap of over 0.15 eV, and r²SCAN shows that the coarser mesh displaces its structure, that is corrected in the same way.", "caveats": ["The hcp Co that was compared keeps the crystal's symmetry. In our tests in HSE06, a state of its d orbitals with lower symmetry lay up to 0.11 eV per atom below that, though still above fcc Co."]}, "notes": ["r²SCAN0 began from r²SCAN's result, and ran on a coarser k-mesh. Its energy is corrected to the usual mesh by the change that r²SCAN shows between the two, which in a metal leaves it uncertain by 5 to 20 meV per atom.", "The hcp Co that was compared keeps the crystal's symmetry. In our tests in HSE06, a state of its d orbitals with lower symmetry lay up to 0.11 eV per atom below that, though still above fcc Co."], "caution": "Some of these results are doubtful; see the notes after them.", "values": {"volume_Å3_per_atom": 11.48, "density_g_per_cm3": 9.33, "formation_energy_eV_per_atom": -0.228, "band_gap_eV": 0.0, "magnetic_order": "ferromagnetic", "net_spin_moment_μB_per_formula_unit": 0.83, "largest_atomic_spin_moment_μB": 1.03}, "structure": {"cell": {"a": 3.453, "b": 4.413, "c": 6.026}, "sites": [["Lu", "2a", 0, 0, 0], ["Co", "2b", 0.5, 0, 0.4097], ["C", "4e", 0.5, 0.1573, 0.7067]], "relaxed_in": "r²SCAN0", "starting_structure": "a calculated one from the Materials Project", "before_relaxation": {"space_group": "Amm2", "cell": {"a": 3.413, "b": 4.445, "c": 5.909}, "sites": [["Lu", "2a", 0, 0, 0], ["Co", "2b", 0.5, 0, 0.3832], ["C", "4e", 0.5, 0.1548, 0.6931]]}}, "notes_on_the_results": {"notes": ["Relaxed LuCoC₂: space group Amm2, 4 atoms in the primitive cell, 11.48 Å³ per atom, 9.33 g/cm³", "Neighbours: Lu has 8 C (4 at 2.57 and 4 at 2.61 Å) and 6 Co (4 at 2.85 and 2 at 3.01 Å). Co has 4 C (2 at 1.92 and 2 at 1.94 Å) and 6 Lu (4 at 2.85 and 2 at 3.01 Å). C has 1 C at 1.39 Å, 2 Co at 1.92 and 1.94 Å and 4 Lu (2 at 2.57 and 2 at 2.61 Å). The shortest Lu–Lu distance is 3.45 Å and Co–Co 3.45 Å.", "Formation energy: −0.228 eV per atom, from hcp Lu (space group P6_3/mmc, ferromagnetic in the lowest state that our search found in r²SCAN0, unlike the real metal), hcp Co (space group P6_3/mmc, antiferromagnetic in the lowest state that our search found in r²SCAN0, unlike the real metal) and graphite (space group P6_3/mmc).", "Magnetism: ferromagnetic, with a net moment of 0.83 μB per formula unit (μ₀M = 0.212 T). The moments within atomic spheres, whose radii are about 0.4 of each atom's shortest bond and so grow with it, are Co 1.03, C −0.03 μB. r²SCAN gives smaller moments or none. These came from a start with parallel high spins in r²SCAN0, which ended 48 meV per atom below its run from r²SCAN's state, before any atom moved. Opposed spins of that size weren't tried, so they may lie lower.", "The d or f electrons can settle in several states. Started with a U on them, they end 47 meV per atom lower than from the usual start, before r²SCAN0 moves any atom, and that state is given. The U itself isn't in the result. In a magnetic alloy or element, r²SCAN0 has several states of the d orbitals, and one of lower symmetry may lie below this one. In our tests in HSE06 one did in four of eight such metals, by 0.04 to 0.21 eV per atom.", "r²SCAN had relaxed the crystal to 11.27 Å³ per atom.", "Band gap (r²SCAN0): none, so it is a metal."], "on_the_method": {"caveats": ["The U itself isn't in the result. In a magnetic alloy or element, r²SCAN0 has several states of the d orbitals, and one of lower symmetry may lie below this one. In our tests in HSE06 one did in four of eight such metals, by 0.04 to 0.21 eV per atom."]}}, "run_times": {"this_calculation": ["r²SCAN single point, 15 runs: from 6 s (4 atoms, 192 k-points, spin-polarised) to 19 s (4 atoms, 4,500 k-points) on 4 vCPUs (AMD EPYC), summing to 2.9 min.", "r²SCAN single point, 2 runs (4 atoms, 4,500 k-points, spin-polarised): 16 to 17 s each on 16 vCPUs (AMD EPYC).", "r²SCAN relaxation (4 atoms, 900 k-points, 5 steps): 14 s on 4 vCPUs (AMD EPYC).", "r²SCAN relaxation (4 atoms, 4,500 k-points, 5 steps): 13 s on 16 vCPUs (AMD EPYC).", "r²SCAN0 single point, 3 runs (4 atoms, 9×9×9 k-mesh): from 3.8 min to 9.7 min (spin-polarised) on 16 vCPUs (AMD EPYC), summing to 20 min.", "r²SCAN0 relaxation, 2 runs (4 atoms, 9×9×9 k-mesh, spin-polarised): 18 min (7 steps) and 34 min (6 steps) on 16 vCPUs.", "r²SCAN0 relaxation (4 atoms, 9×9×9 k-mesh, 9 steps): 1.7 min on 16 vCPUs (Intel Xeon).", "Together these used 20 vCPU-hours."]}}